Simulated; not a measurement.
{"formula": "Mn2HfS4", "space_group": "P4_122", "property": "pair of antisites", "of": {"defect": "Hf and Mn on each other's sites", "charge": 0}, "method": {"name": "r²SCAN supercell, relaxed in a fixed cell", "program": "dft", "known_error": "It wasn't checked against measurement; in our tests larger cells changed it by up to 0.52 eV, and may change it by more where the two atoms aren't neighbours or leave their sites."}, "notes": ["Two nearby atoms of unlike elements, from among Hf and Mn, were exchanged in a ferrimagnetic supercell of 84 atoms that repeats every 10.5 Å, and all atoms were relaxed in the fixed cell.", "Only the neutral defect was calculated, though in a crystal with a gap a charged one may cost less.", "An element's sites are numbered in the order in which the structure lists them.", "The values leave out spin–orbit coupling.", "The remaining notes are on the crystal's structure and ground state.", "r²SCAN can choose the wrong magnetic order, or give one to a crystal that really has none."], "caution": "The crystal's structure or ground state is in some doubt; see the notes after the results.", "values": {"energy_to_exchange_two_nearby_atoms_eV": 0.31}, "structure": {"cell": {"a": 7.448, "c": 10.478}, "sites": [["Mn", "4a", 0, 0.2459, 0], ["Mn", "4c", 0.2496, 0.2496, 0.375], ["Hf", "4b", 0.5, 0.2361, 0], ["S", "8d", 0.0125, 0.2509, 0.7547], ["S", "8d", 0.2551, 0.4858, 0.9926]], "relaxed_in": "r²SCAN", "starting_structure": "a calculated one from the Alexandria database"}, "ground_state": {"method": "r²SCAN", "program": "dft", "energy_above_hull_meV_per_atom": 20, "magnetic_order": "ferrimagnetic"}, "notes_on_the_results": {"notes": ["The cheapest pair is Hf–Mn1 (3.68 Å), whose exchange takes 0.31 eV.", "The mean distance to the atoms that were nearest to each site goes from 2.55 to 2.57 Å with Mn on Hf's site (6 S) and from 2.58 to 2.55 Å with Hf on Mn1's site (6 S).", "The exchanged atoms' moments: Mn +4.3 μB, against +4.3 on its own site. Each is counted in a sphere whose size follows the atom's shortest bond, so part of a change can come from that. The crystal's gap in r²SCAN is 0.54 eV, and the swap leaves no level deep in it, and no free electrons or holes.", "A learned potential (PET-OMat) gave DFT its first guesses, and found no other low minimum by pushing the atoms around this pair, leaving aside any in which it goes back. Also relaxed: Hf–Mn1 (3.72 Å), 0.03 eV higher. Further pairs were relaxed only with that potential, which puts Hf–Mn2 (4.28 Å), Hf–Mn2 (4.35 Å) and Hf–Mn2 (4.46 Å) higher, though it can misrank them.", "The remaining notes are on the crystal's structure and ground state.", "Without a U, the gap in r²SCAN of a compound with moments on an open d shell can be several times too narrow."]}, "run_times": {"this_property": ["The learned potential PET-OMat, relaxations of a supercell with an antisite pair (84 atoms, 5 defect positions): 41 s on 16 vCPUs (AMD EPYC).", "r²SCAN relaxation in a fixed cell, 3 runs (84 atoms, 9 k-points, spin-polarised): from 2.1 min (5 steps) to 4.5 min (4 steps) on 16 vCPUs, summing to 11 min.", "r²SCAN single point, 5 runs (spin-polarised): from 2.1 min (28 atoms, 90 k-points) to 8.0 min (84 atoms, 30 k-points) on 16 vCPUs (Intel Xeon), summing to 22 min.", "r²SCAN single point (28 atoms, 27 k-points, spin-polarised): 1.7 min on 4 vCPUs (Intel Xeon).", "Together these used 8.9 vCPU-hours.", "Its runs, timed or not, include those on the perfect crystal."]}}